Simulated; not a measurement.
{"formula": "Ti5TaN6", "space_group": "C2/m", "property": "optical response and colour of a metal", "method": {"name": "r²SCAN", "program": "dft", "known_error": "In our tests on 21 metals, its reflectance near 633 nm missed the measured one by 4 percentage points in the median, but by 19 to 28 in copper, TiN and AuAl₂, and in an earlier test by 38 in VN."}, "notes": ["The spectrum is that of independent particles, without local fields or spin–orbit coupling. The free electrons' damping isn't calculated, but taken as 0.1 eV. The transitions between bands are smeared by 0.1 eV, and their lifetimes, which would smooth peaks and dips, are left out.", "A reflectance is a flat surface's at normal incidence, and the colour is that of its mirror reflection in daylight. They and ε are means over polarisations. The film is free-standing and has that mean ε, and the sunlight is AM1.5G. The sphere is far smaller than the wavelength, and a value for a range is a mean over photon energy.", "The lowest plasmon is taken as the first energy at which ε₁ rises through zero with an ε₂ under 2, or under 5 if that zero is sharp. The strongest peak of energy loss can lie far higher. Over 8 eV ε₁ often grazes zero, so the plasmon can be many eV wide, and another zero could have counted. Its energy hasn't been tested against measurement."], "values": {"unscreened_plasma_energy_of_free_electrons_eV": 7.89, "least_unscreened_plasma_energy_over_polarisations_eV": 7.73, "polarisation_of_plasmon_and_onset": "none, as they are those of the mean ε", "lowest_plasmon_eV": 16.3, "interband_onset_eV": null, "reflectance_percent": {"450 nm": 45, "550 nm": 82, "633 nm": 89, "650 nm": 90}, "permittivity_at_633_nm": {"ε1": -13, "ε2": 2.8}, "interband_ε2": {"0.5 eV": 37, "0.75 eV": 15, "1 eV": 6.9, "1.25 eV": 4.9, "1.5 eV": 3.6, "2 eV": 2.0, "3 eV": 2.2, "5 eV": 4.9}, "plasmonic_quality_−ε1/ε2_at_633_nm": 4.5, "colour_CIELAB": {"L*": 92, "a*": -5, "b*": 29, "C*": 30}, "sunlight_absorbed_by_an_opaque_piece_percent": 18, "daylight_through_a_10_nm_film_percent": 63, "width_of_hyperbolic_range_eV": 0.0, "absorption_of_a_small_sphere_in_water_um2_per_um3": {"400 to 700 nm": 50, "700 to 1350 nm": 1.1}, "mean_interband_ε2_from_800_to_2500_nm": 11}, "structure": {"cell": {"a": 5.222, "b": 9.048, "c": 5.221, "beta": 109.46}, "sites": [["Ti", "2a", 0, 0, 0], ["Ti", "4g", 0, 0.3307, 0], ["Ti", "4h", 0, 0.1662, 0.5], ["Ta", "2d", 0, 0.5, 0.5], ["N", "4i", 0.2485, 0, 0.753], ["N", "8j", 0.2484, 0.1679, 0.2492]], "relaxed_in": "r²SCAN", "starting_structure": "a calculated one from the Alexandria database"}, "ground_state": {"method": "r²SCAN", "program": "dft", "energy_above_hull_meV_per_atom": 39, "magnetic_order": "none"}, "notes_on_the_results": {"notes": ["The free electrons' plasma energy is 7.89 eV (8.1 at 48° from c, 7.9 along b and 7.7 at 29° from a). The mean ε₁ first rises through zero at 3.04 eV, but with an ε₂ of 2.5 that is too damped to count as a plasmon. With such a loss a zero counts only if its width is under a fifth of its energy, and this one's width is 0.66 eV. The lowest zero that is sharp, or has little loss, is the plasmon at 16.30 eV.", "Up to 8 eV, the mean ε₂ of the transitions between bands has a local peak of 9.4 at 7.1 eV. It is already over 1 at 0.3 eV, the lowest energy that is looked at, so no onset is given. A clear window, in which it stays under 1 just above the plasmon, is looked for only where the plasmon lies under 5 eV.", "Between 0.5 and 5 eV, a small sphere of it in water absorbs with its most prominent peak at 2.57 eV, where its cross-section for each volume is 117 μm² per μm³ and ε is −3.5 + 2.2i. The sphere's plasmon needs ε₁ near −3.5 and a small ε₂.", "From 7.33 eV to 7.63 eV, ε₁ is negative for one polarisation and positive for another. But to count as hyperbolic it has to be larger in size than ε₂ in both, and no such range is 0.05 eV wide. Within that stretch it comes nearest at 7.58 eV, where ε is −0.16 + 7.5i along b and 0.16 + 7.5i at 19° from a."]}, "run_times": {"this_property": ["r²SCAN single point with independent-particle optics (12 atoms, 525 k-points, 71 empty bands): 15 min on 16 vCPUs (AMD EPYC)."]}}